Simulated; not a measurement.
{"formula": "Nb6VAl", "space_group": "Cmmm", "property": "Bader charges", "method": {"name": "r²SCAN, with Bader's analysis of the density", "program": "our DFT code", "known_error": "In our tests on over 100 crystals, our DFT code's and VASP's mean charges of an element differed by 0.01 e in the median, and by about 0.3 e at most, in perchlorates, where our DFT code's match a calculation with all the electrons."}, "notes": ["A Bader charge is not an oxidation state: in a salt it's usually smaller, and in an alloy it also counts how the atoms share the space.", "Our own script averages the atoms' charges, and gives any maximum of the density on a bond between two like atoms of a non-metal or metalloid to those atoms.", "Electrons between the atoms, as in an electride, count as an atom's unless the density has a maximum there.", "The remaining notes are on the crystal's structure and ground state.", "r²SCAN can give a metal moments that are too large, or that the real one lacks, and can choose the wrong order."], "structure": {"cell": {"a": 6.617, "b": 9.131, "c": 4.566}, "sites": [["Nb", "4e", 0.25, 0.25, 0], ["Nb", "4h", 0.2309, 0, 0.5], ["Nb", "4j", 0, 0.2584, 0.5], ["V", "2a", 0, 0, 0], ["Al", "2b", 0.5, 0, 0]], "relaxed_in": "r²SCAN", "starting_structure": "a calculated one from the Alexandria database"}, "values": {"mean_charges_e": {"Nb": 0.02, "V": 0.18, "Al": -0.27}, "mean_basin_volumes_Å3": {"Nb": 18.0, "V": 13.9, "Al": 16.1}}, "ground_state": {"method": "r²SCAN", "program": "our DFT code", "energy_above_hull_meV_per_atom": 68, "magnetic_order": "ferromagnetic"}, "run_times": {"this_property": ["Our DFT code, r²SCAN single point with Bader charges (8 atoms, 648 k-points, spin-polarised): 57 s on 16 vCPUs (Intel Xeon)."]}}